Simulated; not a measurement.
{"formula": "ZrNiAs", "space_group": "Pnma", "property": "orbital make-up of the electronic states", "method": {"name": "r²SCAN, with Löwdin's projections of the states", "program": "our DFT code", "known_error": "In our tests on 61 crystals, our DFT code and VASP agreed within 0.05 eV on a centre and 1 point on a share nine times in ten, but another choice of orbitals often changes a share by 10 to 60% of itself, and typically moves a centre by 0.1 eV, or by 0.3 for an early metal's d and 0.7 for a metal's p."}, "notes": ["Our DFT code projects the states on free atoms' orbitals, made orthogonal by Löwdin's method, and our own script averages over energy, so counts and shares are approximate.", "A shell's centre is the mean energy of the middle 80% of its filled states, over all its element's atoms, and its marks are the means around their 10% and 90% points. Its count includes its share of the bonds, so a formally empty shell has one too.", "Energies are from the Fermi level, and states are counted down to −12 eV, or −17 for Zr 4d, As 4s and As 4p. A shell may have gaps between its marks, so its centre is a mean and needn't be a level. Weight in a distant band can pull a mark far out, and the centre too.", "Densities of states are of both spins, and are converged to about 5%, except beside narrow peaks and in dips. Those at the Fermi level are averaged over about 0.1 eV, so beside a steep edge they take in its tail.", "The rest of the states lies in shells that aren't named, such as most elements' outer s, or in no orbital, as between the atoms. Most metals' empty p shells aren't projected on, so their neighbours' counts and shares take in part of that weight."], "structure": {"cell": {"a": 6.497, "b": 3.879, "c": 7.29}, "sites": [["Zr", "4c", 0.0117, 0.25, 0.1877], ["Ni", "4c", 0.1655, 0.25, 0.575], ["As", "4c", 0.284, 0.25, 0.8955]], "relaxed_in": "r²SCAN", "starting_structure": "a calculated one from the Materials Project"}, "values": {"filled_shells": {"Zr 4d": {"electrons_per_atom": 3.3, "centre_eV": -2.8, "lower_mark_eV": -7.6, "upper_mark_eV": -0.3}, "Ni 3d": {"electrons_per_atom": 8.9, "centre_eV": -2.3, "lower_mark_eV": -4.0, "upper_mark_eV": -1.0}, "As 4s": {"electrons_per_atom": 1.5, "centre_eV": -12.59, "lower_mark_eV": -13.3, "upper_mark_eV": -10.2}, "As 4p": {"electrons_per_atom": 3.8, "centre_eV": -4.89, "lower_mark_eV": -6.7, "upper_mark_eV": -2.2}}, "states_at_the_fermi_level_per_eV_per_atom": 0.45, "mean_states_per_eV_per_atom_in_ranges_from_the_fermi_level": {"−1.5 to 0 eV": 0.64, "−0.3 to 0 eV": 0.59, "0 to 0.3 eV": 0.4, "0 to 1.5 eV": 0.43}, "shares_at_the_fermi_level_percent": {"Zr 4d": 54, "Ni 3d": 32, "As 4p": 7, "As 4s": 1, "the rest": 6}, "states_at_the_fermi_level_per_eV_per_atom_of_its_element": {"Zr 4d": 0.72, "Ni 3d": 0.43, "As 4s": 0.008, "As 4p": 0.091}}, "ground_state": {"method": "r²SCAN", "program": "our DFT code", "energy_above_hull_meV_per_atom": 2, "magnetic_order": "none"}, "notes_on_the_results": {"notes": ["Within 1.5 eV of the Fermi level the density of states, per eV and atom and averaged over about 0.1 eV, is highest (1.05) at −1.10 eV. Within 1.5 eV of the Fermi level it is lowest (0.27) at +0.85 eV."]}, "run_times": {"this_property": ["Our DFT code, r²SCAN single point with density of states (12 atoms, 270 k-points, 1,530-point k-mesh for the density of states): 33 s on 16 vCPUs (AMD EPYC)."]}}